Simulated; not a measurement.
{"material": "A free film of wurtzite (P6₃mc) GaN with (10-10) faces, 6 layers of cations thick, in a 2×1 cell, at its crystal's own lattice, with 1 × (NH3 taken up) on each face of the cell", "series": ["A free film of a compound in the phase wurtzite (P6₃mc) with (10-10) faces, 6 layers of cations thick, in a 2×1 cell, at its crystal's own lattice, with 1 × (NH3 taken up) on each face of the cell. What changes is the compound.", "A free film of wurtzite (P6₃mc) GaN with (10-10) faces, 6 layers of cations thick, in a 2×1 cell, at its crystal's own lattice, with both faces ended alike. What changes is the ending.", "A free film of wurtzite (P6₃mc) GaN with (10-10) faces, 6 layers of cations thick, in a 2×1 cell, at its crystal's own lattice, with n × (NH3 taken up) on each face of the cell. What changes is the number n."], "method": "Plane-wave PAW DFT in VASP 6.6.1, with static nuclei and a 600 eV cutoff, on a neutral periodic film of Ga24N26H6 with 14 Å of vacuum and a dipole correction. It was cut from the crystal's r²SCAN+rVV10 structure (indexed on a cell of 3.185, 3.185 and 5.188 Å at 90.0°, 90.0° and 120.0°), with a face of 6.369 × 5.188 Å at 90.0°. Energies are on a 3×2 k-mesh that is shifted off Γ. Levels are on a 3×4 one with Γ, which can miss a band's edge, and so are HSE06's energies, as differences from r²SCAN+rVV10's. One-shot HSE06 is HSE06's energy and levels on r²SCAN+rVV10's orbitals, without self-consistency. There is no vibrational energy, substrate or electrode. The learned potential PET-MAD, with an electrostatic term of ours, relaxed 660 arrangements of a face on 2 cuts of the crystal, with the inside held, and then 58 whole films. It also relaxed 2 starts made from the forms that like films take at another thickness or strain, in a smaller cell or in a like compound. With steps from PET-MAD, r²SCAN+rVV10 relaxed 3 structures, and this is the lowest that keeps the phase. The others ended +0.12 and +0.15 eV from it. No larger cell was searched, and no other phase unless this film or a like one fell into it. Its cations were cut only as they can be in the face's smallest cell. Every atom was free, with no symmetry. The other functionals' values are single points on that structure and on its crystal's. By our own marks, a film keeps its phase if at most a twentieth of its middle layers' bonds break, as few are new, and as vectors they lie within 0.28 Å of the crystal's on average. A bond that moves by over 1.2 Å counts as broken.", "known_errors": ["r²SCAN+rVV10's adsorption energies of water, with no vibrations, against 10 heats measured on oxides' powders: 39% off on average (our mark is 25%), and 10 are too large in size; the changes between them are 59% off (mark 50%), and 26 of 33 go the right way. This missed our marks.", "r²SCAN+rVV10's adsorption energies of water and ammonia, with no vibrations, against 6 from thermal desorption off single faces of TiO2 and MgO: 24% off on average (our mark is 25%), and 5 are too large in size; the changes between them are 40% off (mark 50%), and 6 of 6 go the right way. This met our marks.", "r²SCAN+rVV10's surface energies with water, against 7 measured on powders: 62% off on average (our mark is 25%), and 0 are too large in size; the changes between them are 92% off (mark 50%), and 13 of 17 go the right way. This missed our marks.", "The crystals' ionisation energies in HSE06, one-shot or self-consistent, against 9 from photoemission on oxides and GaN: 7% off on average (our mark is 10%), and 3 are too large in size; the changes between them are 71% off (mark 50%), and 24 of 27 go the right way. This missed our marks.", "A search with twice the effort, from another seed, found a lower form, by over 0.02 J/m², in 3 of 34 films with an ending or moved ions that keep their phase. The largest gain was 0.09 J/m², or 8% of their mean surface energy.", "The records give the forms so found, but a film with no such start may have missed as much.", "With hydrogen on the faces, the levels depend on which of several nearly tied arrangements is lowest. In 33 of our first 94 watered films with several forms, those within 0.1 eV of each other differed by over 0.5 eV in the vacuum's step, and by up to 1.9 eV, or 30% of an ionisation energy.", "In PBEsol, Quantum ESPRESSO's energies for each area differ from VASP's by 1.1% on average, in 82 of our bare films.", "On average over the 22 of our bare GaN films that had both, one-shot HSE06 differs from self-consistent HSE06 by 0.2% in the energy for each area, +0.15 eV (+2.4%) in the ionisation energy and -0.00 eV (-0.1%) in the gap."], "thickness_at_the_crystal's_density_nm": 1.65, "r²SCAN+rVV10_phase": "Of the 48 bonds that its middle has as cut, it has broken 0, and it has made 0 new. As vectors they lie 0.01 Å from the crystal's. The coordination there is 4.0. So it keeps its phase.", "energies": {"about": "The film's energy over that of its crystal and the gases, for the area of its two faces, so it's their mean. The cell takes up 2 NH3, as free molecules at 0 K.", "surface_energy_J_per_m2": {"r²SCAN+rVV10": 1.031, "r²SCAN": 0.877, "PBEsol": 0.812, "LDA": 0.809, "one-shot HSE06": 0.84, "spread_as_percent_of_the_main_value": 22}, "the_compound's_usual_phase": "wurtzite (P6₃mc)", "the_film's_energy_over_that_phase's_crystal_and_the_gases_meV_per_cation": {"r²SCAN+rVV10": 177.1, "r²SCAN": 150.7, "PBEsol": 139.6, "LDA": 139.0, "one-shot HSE06": 144.3}, "coverage": "3.03 × (NH3 taken up) per nm²", "energy_of_the_change_from_the_bare_film_eV": {"for": "each (NH3 taken up)", "r²SCAN+rVV10": -2.196, "r²SCAN": -2.061, "PBEsol": -1.977, "LDA": -2.283, "one-shot HSE06": -1.963, "methods_agree_on_the_sign": "yes"}}, "r²SCAN+rVV10_stress": {"about": "The film's stress beyond its crystal's, as the mean of its two faces. It's positive where a face would shrink, and x is along the cell's first axis.", "surface_stress_N_per_m": {"xx": -0.97, "yy": -0.62, "xy": 0.0}}, "r²SCAN+rVV10_polarisation": {"cations'_mean_shift_against_the_anions_along_x_y_and_the_normal_A": {"in_the_crystal": [0.0, 0.64, 0.0], "in_the_film's_middle": [0.0, 0.641, 0.0]}, "about_that_shift": "The film's is the crystal's, plus the mean change in each middle cation's offset from the centre of the 5 anions that are its nearest in the unstrained crystal.", "that_shift_in_the_middle_along_the_crystal's_as_percent_of_it": 100}, "levels_eV": {"the_top's_vacuum_over_the_bottom's": {"r²SCAN+rVV10": 0.0, "r²SCAN": 0.0, "PBEsol": 0.0, "LDA": 0.0}, "about_the_edges": "Against the vacuum beside each face. The film's own edges are its last filled and first empty levels, wherever in the film they lie. The crystal's edges are those of the bulk, placed by the mean potential at the middle layers' cations, so they leave out surface states and confinement.", "the_film's_own_edges": {"r²SCAN+rVV10": {"top": {"ionisation_energy": 5.39, "electron_affinity": 3.08}, "bottom": {"ionisation_energy": 5.39, "electron_affinity": 3.08}, "gap": 2.31}, "one-shot HSE06": {"top": {"ionisation_energy": 5.95, "electron_affinity": 2.75}, "bottom": {"ionisation_energy": 5.95, "electron_affinity": 2.75}, "gap": 3.2}}, "the_crystal's_edges": {"r²SCAN+rVV10": {"top": {"ionisation_energy": 5.4, "electron_affinity": 3.11}, "bottom": {"ionisation_energy": 5.4, "electron_affinity": 3.12}, "gap": 2.28}, "one-shot HSE06": {"top": {"ionisation_energy": 5.94, "electron_affinity": 2.79}, "bottom": {"ionisation_energy": 5.94, "electron_affinity": 2.79}, "gap": 3.16}}, "change_in_the_crystal's_ionisation_energy_from_the_bare_film_as_the_faces'_mean": {"r²SCAN+rVV10": -0.65, "one-shot HSE06": -0.66, "methods_agree_on_the_sign": "yes"}}, "r²SCAN+rVV10_structure": {"about": "Coordinations are Hoppe's effective ones, with their weighted bond lengths. An anion's charge is Bader's, with its hydrogens'. A face's anions are those down to 1.2 Å under its outer layer of cations.", "space_group_within_0.05_A": "Pmn2_1", "its_cut_leaves_two_like_faces": true, "the_crystal": {"coordination": 4.0, "bond_A": 1.949, "bader_charge_e": 1.62, "anions": ["4 N on 4 cations at 1.95 Å, -1.62 e"]}, "layers_of_cations_from_the_top": {"coordination": [3.7, 4.0, 4.0, 4.0, 4.0, 3.7], "bond_A": [1.923, 1.949, 1.948, 1.948, 1.949, 1.923], "bader_charge_e": [1.61, 1.62, 1.62, 1.62, 1.62, 1.61]}, "spacings_between_them_A": [2.722, 2.75, 2.753, 2.75, 2.722], "their_changes_from_the_crystal's_percent": [-1.3, -0.3, -0.2, -0.3, -1.3], "each_face's_anions_and_any_foreign_ones_inside": {"top": ["1 N on 3 cations at 1.87 Å, -1.56 e", "2 N on 4 cations at 1.95 Å, -1.60 e", "1 NH on 3 cations at 1.94 Å, -1.07 e", "1 NH2 on 1 cation at 1.88 Å, -0.57 e"], "bottom": ["1 N on 3 cations at 1.87 Å, -1.56 e", "2 N on 4 cations at 1.95 Å, -1.60 e", "1 NH on 3 cations at 1.94 Å, -1.07 e", "1 NH2 on 1 cation at 1.88 Å, -0.57 e"]}, "cell_A": [[6.369, 0.0, 0.0], [0.0, 5.188, 0.0], [0.0, 0.0, 33.4]], "fractional_positions": {"H": "0.3719 0.3899 0.7901; 0.6260 0.3868 0.7899; 0.4982 0.9545 0.7464; 0.9976 0.4544 0.2535; 0.8701 0.8887 0.2100; 0.1242 0.8885 0.2099", "N": "0.4982 0.3421 0.7731; 0.9984 0.8772 0.7192; 0.4983 0.8724 0.7184; 0.7453 0.3763 0.6927; 0.2515 0.3763 0.6927; 0.7473 0.8793 0.6374; 0.2500 0.8793 0.6374; 0.9985 0.3788 0.6103; 0.4986 0.3778 0.6096; 0.9988 0.8790 0.5550; 0.4988 0.8788 0.5548; 0.2485 0.3788 0.5275; 0.7491 0.3788 0.5275; 0.7484 0.8788 0.4724; 0.2490 0.8787 0.4724; 0.9987 0.3787 0.4452; 0.4987 0.3790 0.4449; 0.9981 0.8778 0.3903; 0.4980 0.8788 0.3897; 0.7496 0.3792 0.3625; 0.2468 0.3793 0.3625; 0.7508 0.8763 0.3073; 0.2447 0.8763 0.3072; 0.9977 0.3724 0.2816; 0.4977 0.3772 0.2807; 0.9973 0.8423 0.2268", "Ga": "0.4984 0.4983 0.7222; 0.9984 0.5292 0.7108; 0.7532 0.0009 0.6936; 0.2435 0.0010 0.6936; 0.7457 0.5036 0.6369; 0.2513 0.5036 0.6369; 0.9987 0.0011 0.6103; 0.4987 0.0012 0.6100; 0.9988 0.5024 0.5551; 0.4988 0.5028 0.5546; 0.7489 0.0022 0.5275; 0.2487 0.0022 0.5275; 0.2488 0.5022 0.4724; 0.7486 0.5022 0.4724; 0.9987 0.0027 0.4453; 0.4987 0.0024 0.4449; 0.9982 0.5011 0.3900; 0.4982 0.5010 0.3896; 0.7508 0.0035 0.3630; 0.2452 0.0035 0.3630; 0.7429 0.5010 0.3064; 0.2525 0.5009 0.3064; 0.4978 0.0292 0.2892; 0.9977 0.9983 0.2778"}}, "run_times": ["a crystal's r²SCAN+rVV10 relaxation in VASP, with steps from PET-MAD (4 atoms): 391 s on 8 vCPUs (AMD EPYC).", "a search of the faces with the learned potential PET-MAD, 7 runs (24 to 56 atoms): 91 to 460 s each on 16 vCPUs (AMD EPYC, Intel Xeon).", "a film's r²SCAN+rVV10 relaxation in VASP, with steps from PET-MAD, 2 runs (24 atoms): 318 to 389 s each on 16 vCPUs (AMD EPYC).", "a film's r²SCAN+rVV10 relaxation in VASP, with steps from PET-MAD, 3 runs (56 atoms): 791 to 844 s each on 32 vCPUs (AMD EPYC).", "relaxations with the learned potential PET-MAD, 5 runs (24 to 56 atoms): 16 to 35 s each on 8 vCPUs (AMD EPYC, Intel Xeon).", "a film's single points in VASP, in r²SCAN+rVV10, r²SCAN, PBEsol and the LDA, with Bader's charges by critic2 (56 atoms): 1,286 s on 32 vCPUs (AMD EPYC).", "a film's one-shot HSE06 single point in VASP, after one in r²SCAN+rVV10 (56 atoms): 1,623 s on 32 vCPUs (Intel Xeon).", "a crystal's single points in VASP, in r²SCAN+rVV10, r²SCAN, PBEsol and the LDA, with Bader's charges by critic2, 3 runs (4 to 8 atoms): 149 to 286 s each on 8 vCPUs (AMD EPYC).", "a crystal's one-shot HSE06 single point in VASP, after one in r²SCAN+rVV10 (8 atoms): 245 s on 16 vCPUs (Intel Xeon).", "a crystal's one-shot HSE06 single point in VASP, after one in r²SCAN+rVV10, 2 runs (4 atoms): 320 to 373 s each on 8 vCPUs (AMD EPYC).", "a film's single points in VASP, in r²SCAN+rVV10, r²SCAN, PBEsol and the LDA, with Bader's charges by critic2 (24 atoms): 377 s on 16 vCPUs (Intel Xeon).", "a film's one-shot HSE06 single point in VASP, after one in r²SCAN+rVV10 (24 atoms): 595 s on 16 vCPUs (Intel Xeon).", "a molecule's r²SCAN+rVV10 relaxation in VASP, and its single points in the other functionals (4 atoms): 344 s on 16 vCPUs (Intel Xeon)."]}